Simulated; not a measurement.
{"formula": "FeRu2(CO)6Cl6·8H2O", "space_group": "P-1", "property": "refractive index and optical absorption", "method": {"name": "r²SCAN+U+rVV10 by independent particles, moved to HSE06's gap, without excitons, local fields, phonons or spin–orbit coupling", "program": "dft", "known_error": "We have no test on magnets, and in our tests on 54 other crystals with direct gaps over 1.2 eV, it missed the refractive index measured below the gap by 3% on average."}, "notes": ["In a magnet one shift for all transitions is crude, and those within an ion's own shell, which colour many such crystals, are missing.", "The onsets share the error of HSE06's gap. In our tests on 44 magnetic insulators of 3d metals, HSE06 missed the measured gap, mostly an edge of absorption, by 0.7 eV on average, and was usually too wide.", "Coordinates of k are in the reciprocal axes of the conventional cell.", "The remaining notes are on the crystal's structure and ground state.", "In our tests on oxides, the gap in r²SCAN with a U missed measured ones by 0.5 eV on average, and was about as often too wide as too narrow.", "r²SCAN+U+rVV10 can choose the wrong magnetic order, or give one to a crystal that really has none."], "caution": "The crystal's structure or ground state is in some doubt; see the notes after the results.", "values": {"refractive_index_at_long_wavelengths": 1.77, "electronic_permittivity": 3.13, "refractive_index_at_589_nm": 1.81, "refractive_index_at_589_nm_by_polarisation": {"at 34° from c": 1.78, "at 21° from b": 1.81, "at 49° from a": 1.85}, "birefringence_at_long_wavelengths": 0.058, "birefringence_at_589_nm": 0.07, "abbe_number": 25, "onset_of_direct_absorption_at_1_per_μm_eV": 4.45, "onset_above_band_gap_eV": 1.68, "onset_of_direct_absorption_at_10_per_μm_eV": 4.6, "direct_absorption_at_589_nm_per_μm": 0, "efficiency_of_an_ideal_solar_cell_0.5_μm_thick_by_direct_absorption_percent": 0.3}, "structure": {"cell": {"a": 6.123, "b": 7.074, "c": 14.734, "alpha": 90.68, "beta": 99.04, "gamma": 115.61}, "sites": [["Fe", "1a", 0, 0, 0], ["Ru", "2i", 0.25, 0.3838, 0.6709], ["H", "2i", 0.046, 0.0345, 0.185], ["H", "2i", 0.0936, 0.5039, 0.1295], ["H", "2i", 0.236, 0.7475, 0.025], ["H", "2i", 0.283, 0.404, 0.0262], ["H", "2i", 0.3329, 0.8702, 0.939], ["H", "2i", 0.3127, 0.1696, 0.1682], ["H", "2i", 0.2726, 0.3528, 0.922], ["H", "2i", 0.3728, 0.6531, 0.1501], ["C", "2i", 0.0949, 0.7829, 0.3411], ["C", "2i", 0.2139, 0.5959, 0.6037], ["C", "2i", 0.2635, 0.2409, 0.5656], ["O", "2i", 0.1594, 0.0476, 0.1432], ["O", "2i", 0.1917, 0.7224, 0.5616], ["O", "2i", 0.2362, 0.5721, 0.0998], ["O", "2i", 0.2256, 0.8522, 0.9828], ["O", "2i", 0.2777, 0.2962, 0.9818], ["O", "2i", 0.2791, 0.1557, 0.5028], ["O", "2i", 0.2991, 0.8927, 0.351], ["Cl", "2i", 0.2728, 0.5747, 0.8145], ["Cl", "2i", 0.3015, 0.1138, 0.7621], ["Cl", "2i", 0.307, 0.4201, 0.3123]], "relaxed_in": "r²SCAN+U+rVV10 (U = 2.5 eV on Fe)", "starting_structure": "a measured one from the Crystallography Open Database"}, "ground_state": {"method": "r²SCAN+U+rVV10", "program": "dft", "energy_above_hull_meV_per_atom": 20, "magnetic_order": "ferromagnetic", "kind_of_order_is_decided_in_this_method": false}, "notes_on_the_results": {"notes": ["Every transition is moved up by 0.68 eV, which makes the least direct gap 2.78 eV, as in HSE06. That is also its band gap.", "The transition across r²SCAN+U+rVV10's least direct gap, at a point near k = (−0.1, 0.33, 0.33), is forbidden or nearly so: its Kane energy 2|p|²/m is under 0.01 eV. The first transition at that point whose mean Kane energy is 1 eV or more lies 2.15 eV higher.", "Direct absorption that is under 1 per μm, but can still matter in a thick piece, begins at the least direct gap of 2.78 eV.", "Some polarisation reaches 1 per μm at 4.44 eV, and at 4.55 eV all of them do, a spread of 0.12 eV. The first polarisation lies at 45° from b and the last at 36° from c, 90° apart.", "Up to 10 eV, the mean ε₂, smoothed by 0.1 eV, has peaks of 1.9 at 4.8 eV, 3.9 at 6.4 eV and 3.7 at 8.0 eV.", "Sunlight (AM1.5G) offers 3.3 mA/cm² above the band gap of 2.78 eV, of which a film 500 nm thick on a mirror, with no reflection at its front, absorbs 0.2. With only the radiative loss of a perfect absorber with that gap, a film's efficiency would be 0.3%.", "The remaining notes are on the crystal's structure and ground state.", "The magnetic order is undecided, since the lowest states are too close to rank with confidence."]}, "run_times": {"this_property": ["HSE06 single point with band energies (45 atoms, 16 k-points, bands at 6 k-points, spin-polarised): 88 s on 32 vCPUs (Intel Xeon).", "r²SCAN+U+rVV10 single point with independent-particle optics (45 atoms, 96 k-points, 24-point k-mesh for the optics, 250 bands, k·p interpolation between the k-points, spin-polarised): 1.8 min on 16 vCPUs (Intel Xeon).", "r²SCAN+U+rVV10 single point with independent-particle optics (45 atoms, 96 k-points, 1 k-point for the optics, 77 empty bands, spin-polarised): 3.3 min on 16 vCPUs (Intel Xeon).", "Together these used 2.1 vCPU-hours."]}}